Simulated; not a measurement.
{"material": "Pmmn Cu₃Al(021) on Fm-3m ThGe(100)", "family": "joints between two conductors", "design": {"substrate": "ThGe", "film": "Cu3Al", "fit": 1}, "method": "One abrupt interface between two stoichiometric slabs in vacuum, at 0 K, with the film strained to the substrate. Indices are on the axes of each space group's standard setting. Each crystal was relaxed beforehand in r²SCAN+rVV10 in VASP. The learned potential PET-MAD ranked its faces and endings, and with D3 chose the arrangement, and but for magnetic metals and some other magnets set the film's thinning and inner displacements and each slab's far face, which DFT holds as they are. r²SCAN+rVV10 in our DFT code (PAW, 480 eV, dipole correction) relaxed up to 6 Å on each side of the interface, and the same atoms of each slab alone, for up to three pairs of endings. The values are those of the pair with the highest work of separation less the cost of its two cuts, which is the potential's less what the bare slabs gain in DFT.", "check_against_measurements": {"summary": "The works were compared with published values for 30 pairs. The 6 pairs of solid elements, whose values rest on estimated surface energies, were 0.27 J/m² off (root mean square), but the 24 of a metal on a carbide, nitride or boride, mostly measured as liquid drops and then raised by 28% (the median by which the solid metals' calculated surface energies exceed their liquids' measured surface tensions), were 1.3 J/m² too high on average, and their differences hardly beat predicting none (1.15 against 1.26 J/m²). The work functions of 41 faces, nearly all of elements, were 0.31 eV off, and 0.11 eV too low on average. Works between other compounds, and the distance, are unchecked. About a fifth of the library was added after this comparison: most of its magnets, ordered alloys and semimetals, every crystal of over 24 atoms, and those with Pr, Nd or a noble gas.", "properties": {"work of separation": {"bar": "missed, with an error in a change of 1.18 J/m², against a bar of 0.45 and 1.44 for predicting no change", "least_change_taken_as_resolved": "1.45 J/m²"}, "contact potential": {"bar": "missed, with an error in a change of 0.41 eV, against a bar of 0.30 and 0.82 for predicting no change", "least_change_taken_as_resolved": "0.45 eV"}}}, "warnings": ["Nothing tests how far the two crystals would react in time, or whether this interface could be grown. Other faces, endings or oxygen contents can give very different values."], "substrate": {"formula": "ThGe", "space_group": "Fm-3m", "lattice_lengths_A": [6.074, 6.074, 6.074], "face": "(100)", "cells_in_the_ending": 1, "outer_planes_before_relaxing": "ThGe, ThGe at 3.0 Å", "on_the_relaxed_bare_face": "each element's outermost atom lies at a depth of 0.0 Å for Ge and 0.1 Å for Th", "bare_work_function_eV": 3.87}, "film": {"formula": "Cu3Al", "space_group": "Pmmn", "lattice_lengths_A": [4.175, 5.096, 4.498], "face": "(021)", "cells_in_the_ending": 1, "outer_planes_before_relaxing": "Cu₃Al, Cu₃Al at 0.7 Å, Cu₃Al at 2.2 Å, Cu₃Al at 2.9 Å", "on_the_relaxed_bare_face": "each element's outermost atom lies at a depth of 0.0 Å for Al and 0.0 Å for Cu", "note": "The lattice lengths are the unstrained crystal's, and the bare levels the strained film's.", "bare_work_function_eV": 4.89}, "fit": "2 cells of Cu₃Al(021) on 5 of ThGe(100), with [100] along [011], in 92.2 Å² and 136 atoms; the film is strained by +3.9% and +2.9% in the plane and −2.7% along its normal", "values": {"work_of_separation_J_per_m2": 2.4, "shortest_distance_across_A": 2.36, "contact_potential_eV": 1.01}, "standard_errors": {}, "definitions": {"work_of_separation_J_per_m2": "The energy to part the interface into two relaxed slabs, with the film still strained.", "shortest_distance_across_A": "The shortest distance between an atom of the substrate and one of the film.", "contact_potential_eV": "The film's work function less the substrate's, on the bare faces that join."}, "search": ["the learned potential PET-MAD, with D3's dispersion, relaxed 32 placings, and has a work of separation of 2.59 J/m² for this one", "ThGe ends, before relaxing and in one cell of its face, in ThGe, ThGe at 3.0 Å", "Cu₃Al ends, before relaxing and in one cell of its face, in Cu₃Al, Cu₃Al at 0.7 Å, Cu₃Al at 2.2 Å, Cu₃Al at 2.9 Å"], "other_endings": [], "bonding": "shortest distance across 2.36 Å (Cu–Ge, the film's atom first); contacts within 1.17 times their covalent radii and 0.7 Å of both atoms' shortest: Cu–Ge 6.5 per nm² at 2.36–2.79 Å, Al–Ge 2.2 per nm² at 2.52–2.64 Å, Cu–Th 11.9 per nm² at 2.92–3.59 Å, Al–Th 4.3 per nm² at 3.10–3.42 Å", "structure": {"cell_A": [[4.295, 0.0, 0.0], [0.0, 21.476, 0.0], [0.0, 0.0, 35.84]], "symbols": "Th Ge Th Ge Th Ge Th Ge Th Ge Th Ge Th Ge Th Ge Th Ge Th Ge Th Ge Th Ge Th Ge Th Ge Th Ge Th Ge Th Ge Th Ge Th Ge Th Ge Cu Cu Al Cu Cu Al Cu Cu Cu Cu Al Cu Cu Al Cu Cu Cu Cu Al Cu Cu Al Cu Cu Cu Cu Al Cu Cu Al Cu Cu Cu Cu Al Cu Cu Al Cu Cu Cu Cu Al Cu Cu Al Cu Cu Cu Cu Al Cu Cu Al Cu Cu Cu Cu Al Cu Cu Al Cu Cu Cu Cu Al Cu Cu Al Cu Cu Cu Cu Al Cu Cu Al Cu Cu Cu Cu Al Cu Cu Al Cu Cu Cu Cu Al Cu Cu Al Cu Cu", "substrate_atoms": 40, "positions_from_the_learned_potential_A": [[2.15, 2.15, 6.79], [0.01, 21.48, 6.62], [0.0, 0.0, 9.74], [2.15, 2.15, 9.72], [2.15, 2.16, 12.7], [0.01, 21.47, 12.7], [0.01, 0.11, 15.61], [2.16, 2.16, 15.66], [2.15, 6.44, 6.79], [0.01, 4.29, 6.62], [0.0, 4.3, 9.74], [2.15, 6.45, 9.72], [2.16, 6.44, 12.76], [0.01, 4.33, 12.73], [0.01, 4.25, 15.66], [2.15, 6.45, 15.95], [2.15, 10.74, 6.79], [0.01, 8.59, 6.62], [0.0, 8.59, 9.74], [2.15, 10.74, 9.72], [2.15, 10.73, 12.7], [0.01, 8.57, 12.73], [0.01, 8.63, 15.64], [2.15, 10.73, 15.65], [2.15, 15.03, 6.79], [0.01, 12.88, 6.62], [0.0, 12.89, 9.74], [2.15, 15.04, 9.72], [2.15, 15.04, 12.76], [0.01, 12.9, 12.71], [0.01, 12.78, 15.64], [2.15, 14.9, 15.84], [2.15, 19.33, 6.79], [0.01, 17.18, 6.62], [0.0, 17.18, 9.74], [2.15, 19.33, 9.72], [2.15, 19.33, 12.78], [0.0, 17.19, 12.82], [0.01, 17.17, 15.8], [2.16, 19.44, 15.9], [0.06, 5.07, 29.18], [0.06, 2.38, 29.16], [0.06, 21.18, 29.22], [0.06, 7.78, 29.15], [2.21, 19.84, 28.74], [2.21, 6.44, 28.82], [2.21, 3.74, 28.7], [2.21, 1.05, 28.74], [0.06, 19.84, 27.09], [0.06, 6.42, 27.1], [0.06, 3.73, 27.12], [0.06, 1.05, 27.08], [2.21, 2.37, 26.56], [2.21, 21.19, 26.57], [2.21, 7.75, 26.56], [2.21, 5.11, 26.57], [0.06, 2.39, 24.99], [0.06, 21.18, 24.99], [0.06, 7.75, 24.98], [0.06, 5.09, 24.99], [2.21, 6.39, 24.42], [2.21, 3.73, 24.42], [2.21, 1.04, 24.41], [2.21, 19.83, 24.42], [0.06, 6.42, 22.86], [0.06, 3.74, 22.87], [0.06, 1.05, 22.86], [0.06, 19.86, 22.86], [2.21, 21.18, 22.26], [2.21, 7.77, 22.29], [2.21, 5.08, 22.26], [2.21, 2.38, 22.29], [0.05, 21.16, 20.7], [0.05, 7.74, 20.74], [0.05, 5.08, 20.69], [0.05, 2.37, 20.73], [2.19, 3.68, 20.19], [2.19, 1.04, 20.08], [2.19, 19.86, 20.12], [2.2, 6.45, 20.13], [0.03, 3.68, 18.61], [0.04, 1.01, 18.55], [0.03, 19.78, 18.48], [0.03, 6.43, 18.42], [2.18, 7.82, 18.01], [2.18, 4.99, 18.1], [2.19, 2.4, 17.99], [2.18, 21.15, 17.89], [0.06, 15.81, 29.18], [0.06, 13.12, 29.16], [0.06, 10.44, 29.22], [0.06, 18.52, 29.15], [2.21, 9.1, 28.74], [2.21, 17.18, 28.82], [2.21, 14.48, 28.7], [2.21, 11.79, 28.74], [0.06, 9.1, 27.09], [0.06, 17.16, 27.1], [0.06, 14.47, 27.12], [0.06, 11.79, 27.08], [2.21, 13.11, 26.56], [2.21, 10.45, 26.57], [2.21, 18.49, 26.56], [2.21, 15.85, 26.57], [0.06, 13.12, 24.99], [0.06, 10.44, 24.99], [0.06, 18.48, 24.98], [0.06, 15.82, 24.99], [2.21, 17.13, 24.42], [2.21, 14.47, 24.42], [2.21, 11.78, 24.41], [2.21, 9.09, 24.42], [0.06, 17.16, 22.86], [0.06, 14.48, 22.87], [0.06, 11.78, 22.86], [0.06, 9.13, 22.86], [2.2, 10.45, 22.29], [2.21, 18.53, 22.3], [2.21, 15.8, 22.29], [2.21, 13.13, 22.26], [0.05, 10.47, 20.74], [0.06, 18.54, 20.76], [0.06, 15.76, 20.74], [0.06, 13.14, 20.69], [2.2, 14.44, 20.14], [2.2, 11.8, 20.07], [2.19, 9.12, 20.16], [2.2, 17.19, 20.24], [0.03, 14.47, 18.48], [0.04, 11.79, 18.55], [0.04, 9.1, 18.69], [0.02, 17.16, 18.7], [2.17, 18.4, 18.07], [2.17, 15.88, 18.13], [2.17, 13.17, 17.89], [2.19, 10.42, 17.97]], "relaxed_positions_A": [[2.15, 2.15, 6.79], [0.01, 21.48, 6.62], [0.0, 0.0, 9.74], [2.15, 2.15, 9.72], [2.16, 2.16, 12.7], [0.01, 21.47, 12.74], [0.02, 0.13, 15.74], [2.16, 2.21, 15.61], [2.15, 6.44, 6.79], [0.01, 4.29, 6.62], [0.0, 4.3, 9.74], [2.15, 6.45, 9.72], [2.16, 6.44, 12.75], [0.01, 4.32, 12.74], [0.02, 4.27, 15.74], [2.16, 6.46, 15.95], [2.15, 10.74, 6.79], [0.01, 8.59, 6.62], [0.0, 8.59, 9.74], [2.15, 10.74, 9.72], [2.16, 10.73, 12.7], [0.01, 8.57, 12.72], [0.02, 8.62, 15.7], [2.16, 10.7, 15.6], [2.15, 15.03, 6.79], [0.01, 12.88, 6.62], [0.0, 12.89, 9.74], [2.15, 15.04, 9.72], [2.16, 15.04, 12.76], [0.01, 12.9, 12.75], [0.02, 12.78, 15.75], [2.16, 14.91, 15.82], [2.15, 19.33, 6.79], [0.01, 17.18, 6.62], [0.0, 17.18, 9.74], [2.15, 19.33, 9.72], [2.16, 19.34, 12.79], [0.01, 17.19, 12.81], [0.02, 17.17, 15.86], [2.16, 19.44, 15.91], [0.03, 5.06, 29.29], [0.03, 2.37, 29.27], [0.03, 21.17, 29.33], [0.03, 7.77, 29.26], [2.18, 19.83, 28.85], [2.18, 6.43, 28.93], [2.18, 3.73, 28.81], [2.18, 1.04, 28.85], [0.03, 19.83, 27.2], [0.03, 6.41, 27.21], [0.03, 3.72, 27.23], [0.03, 1.04, 27.2], [2.18, 2.36, 26.67], [2.18, 21.18, 26.68], [2.18, 7.74, 26.67], [2.18, 5.1, 26.68], [0.03, 2.38, 25.1], [0.03, 21.17, 25.1], [0.03, 7.74, 25.09], [0.03, 5.08, 25.1], [2.18, 6.38, 24.53], [2.18, 3.72, 24.53], [2.18, 1.03, 24.52], [2.18, 19.82, 24.53], [0.03, 6.41, 22.97], [0.03, 3.73, 22.98], [0.03, 1.04, 22.97], [0.03, 19.85, 22.97], [2.18, 21.17, 22.36], [2.18, 7.77, 22.36], [2.18, 5.05, 22.34], [2.18, 2.37, 22.37], [0.03, 21.16, 20.82], [0.03, 7.75, 20.81], [0.03, 5.08, 20.78], [0.03, 2.37, 20.83], [2.18, 3.66, 20.23], [2.18, 1.03, 20.14], [2.18, 19.82, 20.22], [2.18, 6.45, 20.21], [0.03, 3.66, 18.68], [0.03, 1.02, 18.66], [0.03, 19.78, 18.63], [0.03, 6.44, 18.56], [2.17, 7.8, 18.06], [2.17, 5.03, 18.17], [2.18, 2.37, 17.97], [2.17, 21.1, 17.99], [0.03, 15.8, 29.29], [0.03, 13.11, 29.27], [0.03, 10.43, 29.33], [0.03, 18.51, 29.26], [2.18, 9.09, 28.85], [2.18, 17.17, 28.93], [2.18, 14.47, 28.81], [2.18, 11.78, 28.85], [0.03, 9.09, 27.2], [0.03, 17.15, 27.21], [0.03, 14.46, 27.23], [0.03, 11.78, 27.2], [2.18, 13.1, 26.67], [2.18, 10.44, 26.68], [2.18, 18.48, 26.67], [2.18, 15.84, 26.68], [0.03, 13.11, 25.1], [0.03, 10.43, 25.1], [0.03, 18.48, 25.09], [0.03, 15.81, 25.1], [2.18, 17.12, 24.53], [2.18, 14.46, 24.53], [2.18, 11.77, 24.52], [2.18, 9.09, 24.53], [0.03, 17.15, 22.97], [0.03, 14.47, 22.98], [0.03, 11.77, 22.97], [0.03, 9.12, 22.97], [2.18, 10.44, 22.38], [2.18, 18.51, 22.4], [2.18, 15.79, 22.38], [2.18, 13.12, 22.34], [0.03, 10.46, 20.85], [0.03, 18.53, 20.86], [0.03, 15.76, 20.85], [0.03, 13.13, 20.81], [2.18, 14.45, 20.23], [2.18, 11.77, 20.14], [2.18, 9.13, 20.19], [2.18, 17.18, 20.27], [0.03, 14.48, 18.62], [0.03, 11.83, 18.66], [0.03, 9.16, 18.75], [0.03, 17.15, 18.78], [2.17, 18.41, 18.1], [2.17, 15.85, 18.16], [2.17, 13.2, 18.02], [2.18, 10.46, 17.94]], "largest_force_eV_per_A": 0.016}, "run_times": ["structure search with the learned potential PET-MAD and D3 (136 atoms): 135 s on 16 vCPUs (Intel Xeon).", "r²SCAN+rVV10 relaxation of a slab in our DFT code, 3 runs (40 to 136 atoms): 71 to 1,041 s each on 16 vCPUs (AMD EPYC).", "r²SCAN+rVV10 single point of a slab in our DFT code, 3 runs (40 to 136 atoms): 59 to 399 s each on 16 vCPUs (AMD EPYC)."]}